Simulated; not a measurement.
{"material": "Ba on GaN(000-1)", "family": "contacts to nitride semiconductors", "design": {"semiconductor": "GaN", "face": "(000-1)", "contact": "Ba"}, "name": "Ba on GaN(000-1)", "semiconductor": "GaN", "semiconductor_face": "(000-1)", "contact": "Ba", "contact_structure": "bcc", "contact_space_group": "Im-3m", "spin": "none, so any magnetic order is left out", "terminating_element": null, "segregated_element": null, "method": "Periodic cells of alternating semiconductor and contact, each with two interfaces and its own orientation of the contact, which takes the strain. The learned potential PET-MAD chose each cell's endings and arrangement. Our DFT code then relaxed all but the semiconductor's middle in r²SCAN (PAW, 480 eV). A barrier joins r²SCAN's Fermi level to the bulk's HSE06 band edges through the electrostatic potential in that middle, with spin–orbit coupling in the valence edge. It is the named face's, and the interface energy is the mean of that face's and the opposite one's. The interface energy is against the bulk semiconductor and the strained contact, whose strain energy is the learned potential's, at the chemical potentials given, which are in the middle of any range that is left free, and against the pure element for any added atoms. That with no reservoir has each cell at the potentials that favour it least, of those that the two crystals allow. A relaxation has settled once its forces are under 0.12 eV/Å and the next step promises under 0.03 eV, or once they are under 0.35 eV/Å and two steps have gained under 0.03 eV.", "check_against_measurements": {"summary": "This method failed its comparison with measurements on such contacts. Against published electron barriers of 13 contacts on GaN and AlN, it was 1.16 eV off (root mean square), though studies of n-type and p-type layers differ by more than that among themselves. Within one study, the difference between two contacts was 1.00 eV off, which is worse than the 0.42 eV of predicting none. AlGaN₂, BN, most compounds and interface energies are unchecked. That comparison came before the search was made to favour stoichiometric faces, and a rerun of most of its cases was still worse than predicting none. The calculated gaps of GaN and AlN are 3.15 and 5.61 eV, against a measured 3.43 (Liu et al., MRS Proceedings) and 6.02 (Physical Review B 82, 075208, 2010). So these values are this method's, and aren't known to be a real contact's.", "properties": {}}, "notes": ["on this polar face the barrier is rough, as the potential's slope in the semiconductor's middle is followed in a straight line to the face", "every interface is clean and at 0 K; the search lets the outer 3 to 4 Å of each crystal mix, which for a reactive metal can take up most or all of the contact, as that may be only 11 Å thick", "the search is short and can miss the lowest arrangement, and the barriers have no image lowering or band bending", "the k-mesh is shifted to leave out the zone's centre, so states at a band's very edge aren't sampled; a negative barrier means that the Fermi level lies in the band, and its size is rough", "VASP supplied the band edges' small steps from the k-mesh to the true extrema, and the spin–orbit shift", "in choosing the cells, any more or less N than a stoichiometric face has was priced at whichever end of the semiconductor's range of chemical potentials favours it least", "the search could add or remove outer atoms, so the element that meets the contact needn't be the one that usually ends this face"], "caution": "Some of these results are doubtful; see the notes after them.", "electron_barrier_eV": 1.62, "hole_barrier_eV": 1.53, "hse06_band_gap_eV": 3.15, "interface_energy_J_per_m2": 0.98, "interface_energy_with_no_reservoir_J_per_m2": 1.06, "values_are": "means over the cells", "cells_without_a_result": 0, "barrier_standard_error_eV": 0.26, "barrier_standard_error_is": "from these cells' scatter", "chemical_potentials_against_the_elements_eV": {"Ga": -0.65, "N": -0.65, "Ba": 0.0}, "cells": [{"contact_face": "(211)", "contact_strains_percent": [2.0, -3.9], "area_angstrom2": 61.6, "formula": "Ba12Ga62N64", "electron_barrier_eV": 1.36, "hole_barrier_eV": 1.79, "interface_energy_J_per_m2": 0.79, "rough_electron_barrier_at_the_opposite_face_eV": 0.13, "depth_of_the_deepest_atom_whose_bonding_differs_from_the_bulks_angstrom": 5.2, "k_mesh": [4, 4, 1], "largest_force_eV_per_angstrom": 0.153, "relaxation_settled": true, "thickest_mixed_layer_angstrom": 0.9, "contact_atoms": 12, "contact_atoms_over_3.6_angstrom_from_the_semiconductors": 4, "structure_from_the_learned_potential": {"lattice_angstrom": [[6.377, 5.523, 0.0], [-7.971, 2.761, 0.0], [-0.873, -0.359, 34.288]], "species": ["Ba", "N", "Ba", "Ga", "N", "N", "N", "N", "N", "Ga", "Ga", "N", "Ga", "N", "Ga", "Ga", "Ga", "Ga", "Ga", "N", "Ga", "N", "N", "N", "N", "N", "N", "Ga", "Ga", "Ga", "Ga", "Ga", "Ga", "Ga", "Ga", "Ga", "Ga", "N", "N", "N", "N", "N", "N", "N", "Ga", "Ga", "Ga", "Ga", "Ga", "Ga", "Ga", "N", "N", "N", "N", "N", "N", "N", "Ga", "Ga", "Ga", "Ga", "Ga", "Ga", "Ga", "N", "N", "N", "N", "N", "N", "N", "Ga", "Ga", "Ga", "Ga", "Ga", "Ga", "Ga", "N", "N", "N", "N", "N", "N", "N", "Ga", "Ga", "Ga", "Ga", "Ga", "Ga", "Ga", "N", "N", "N", "N", "N", "N", "N", "Ga", "Ga", "Ga", "Ga", "Ga", "Ga", "Ga", "N", "N", "N", "N", "N", "N", "N", "Ga", "Ga", "Ga", "Ga", "Ga", "Ga", "Ga", "N", "N", "N", "N", "N", "N", "N", "Ba", "Ba", "Ba", "Ba", "Ba", "Ba", "Ba", "Ba", "Ba", "Ba"], "cartesian_positions_angstrom": [[1.691, 4.468, -13.631], [3.26, 6.326, -12.854], [-2.837, 5.598, -11.99], [3.326, 5.83, -10.994], [-6.14, 3.761, -11.182], [0.034, 3.755, -11.328], [-1.341, 1.06, -10.131], [3.306, 3.964, -10.568], [-3.024, 3.749, -10.079], [-1.384, 2.934, -10.44], [1.668, 2.915, -10.638], [-1.304, 6.591, -10.094], [0.287, 0.118, -10.466], [1.727, 6.552, -10.096], [0.176, 5.871, -11.175], [-4.666, 2.896, -10.323], [3.355, 3.791, -8.56], [-3.072, 3.786, -8.098], [-1.47, 6.455, -8.177], [1.629, 2.789, -8.752], [1.646, 6.461, -8.139], [-1.493, 2.804, -7.492], [0.096, 0.045, -7.492], [-4.729, 2.851, -7.537], [0.092, 5.513, -7.454], [-3.157, 5.632, -7.576], [3.253, 5.519, -7.575], [-1.513, 0.952, -8.096], [0.281, 3.606, -7.659], [-6.322, 3.983, -7.629], [-4.748, 2.756, -5.494], [-3.213, 5.562, -5.574], [-1.596, 2.769, -5.481], [0.006, 5.554, -5.469], [-0.0, -0.008, -5.492], [1.568, 2.737, -5.526], [3.199, 5.487, -5.569], [-6.364, 3.636, -4.851], [3.172, 3.675, -4.893], [-3.184, 3.715, -4.913], [-1.611, 6.442, -4.896], [-1.602, 0.917, -4.907], [-0.019, 3.704, -4.849], [1.629, 6.439, -4.903], [-6.377, 3.682, -2.917], [3.188, 3.682, -2.917], [-3.188, 3.682, -2.917], [-1.594, 6.443, -2.917], [-1.594, 0.92, -2.917], [0.0, 3.682, -2.917], [1.594, 6.443, -2.917], [-4.783, 2.761, -2.277], [-3.188, 5.522, -2.277], [-1.594, 2.761, -2.277], [0.0, 5.522, -2.277], [0.0, 0.0, -2.277], [1.594, 2.761, -2.277], [3.188, 5.522, -2.277], [-4.783, 2.761, -0.32], [-3.188, 5.522, -0.32], [-1.594, 2.761, -0.32], [0.0, 5.522, -0.32], [0.0, 0.0, -0.32], [1.594, 2.761, -0.32], [3.188, 5.522, -0.32], [-6.377, 3.682, 0.32], [3.188, 3.682, 0.32], [-3.188, 3.682, 0.32], [-1.594, 6.443, 0.32], [-1.594, 0.92, 0.32], [0.0, 3.682, 0.32], [1.594, 6.443, 0.32], [-6.377, 3.682, 2.277], [3.188, 3.682, 2.277], [-3.188, 3.682, 2.277], [-1.594, 6.443, 2.277], [-1.594, 0.92, 2.277], [0.0, 3.682, 2.277], [1.594, 6.443, 2.277], [-4.783, 2.761, 2.917], [-3.188, 5.522, 2.917], [-1.594, 2.761, 2.917], [0.0, 5.522, 2.917], [0.0, 0.0, 2.917], [1.594, 2.761, 2.917], [3.188, 5.522, 2.917], [-4.784, 2.766, 4.87], [-3.19, 5.524, 4.87], [-1.597, 2.76, 4.865], [-0.0, 5.525, 4.865], [-0.001, 0.008, 4.866], [1.597, 2.763, 4.87], [3.193, 5.524, 4.866], [-6.381, 3.683, 5.514], [3.189, 3.688, 5.514], [-3.186, 3.681, 5.515], [-1.594, 6.45, 5.5], [-1.595, 0.923, 5.523], [-0.004, 3.681, 5.501], [1.597, 6.442, 5.5], [-1.604, 6.458, 7.441], [1.608, 6.45, 7.442], [-0.006, 3.671, 7.442], [3.192, 3.698, 7.468], [-1.594, 0.924, 7.477], [-6.39, 3.684, 7.468], [-3.181, 3.676, 7.468], [-4.789, 2.76, 8.077], [1.591, 2.773, 8.079], [-0.002, 5.525, 8.05], [-3.182, 5.525, 8.078], [-1.583, 2.757, 8.134], [6.363, 5.518, 8.133], [3.188, 5.542, 8.133], [0.002, 5.526, 9.952], [-4.825, 2.773, 10.013], [1.623, 2.802, 10.017], [-3.172, 5.488, 10.016], [-1.555, 2.772, 10.093], [-1.608, 8.253, 10.092], [3.168, 5.557, 10.093], [-6.38, 3.698, 10.674], [-3.198, 3.678, 10.673], [3.201, 3.684, 10.675], [0.03, 3.703, 10.794], [1.565, 6.464, 10.79], [-1.592, 6.414, 10.792], [-1.592, 0.925, 10.915], [0.59, 1.734, 12.771], [-3.398, 2.4, 12.763], [4.405, 4.149, 12.775], [0.0, 5.53, 12.826], [-0.822, 3.188, 16.727], [-4.782, 4.625, 17.005], [2.426, 5.98, 16.814], [-1.562, 7.338, 16.887], [-1.753, 1.137, 20.802], [-5.865, 2.124, 20.734]]}, "structure_relaxed_in_r2scan": {"lattice_angstrom": [[6.377, 5.523, 0.0], [-7.971, 2.761, 0.0], [-0.849, -0.16, 34.434]], "species": ["Ba", "N", "Ba", "Ga", "N", "N", "N", "N", "N", "Ga", "Ga", "N", "Ga", "N", "Ga", "Ga", "Ga", "Ga", "Ga", "N", "Ga", "N", "N", "N", "N", "N", "N", "Ga", "Ga", "Ga", "Ga", "Ga", "Ga", "Ga", "Ga", "Ga", "Ga", "N", "N", "N", "N", "N", "N", "N", "Ga", "Ga", "Ga", "Ga", "Ga", "Ga", "Ga", "N", "N", "N", "N", "N", "N", "N", "Ga", "Ga", "Ga", "Ga", "Ga", "Ga", "Ga", "N", "N", "N", "N", "N", "N", "N", "Ga", "Ga", "Ga", "Ga", "Ga", "Ga", "Ga", "N", "N", "N", "N", "N", "N", "N", "Ga", "Ga", "Ga", "Ga", "Ga", "Ga", "Ga", "N", "N", "N", "N", "N", "N", "N", "Ga", "Ga", "Ga", "Ga", "Ga", "Ga", "Ga", "N", "N", "N", "N", "N", "N", "N", "Ga", "Ga", "Ga", "Ga", "Ga", "Ga", "Ga", "N", "N", "N", "N", "N", "N", "N", "Ba", "Ba", "Ba", "Ba", "Ba", "Ba", "Ba", "Ba", "Ba", "Ba"], "cartesian_positions_angstrom": [[1.64, 4.434, -13.679], [3.178, 6.306, -12.864], [-2.857, 5.607, -11.991], [3.318, 5.823, -11.014], [-6.11, 3.784, -11.204], [0.05, 3.77, -11.308], [-1.344, 1.046, -10.14], [3.311, 3.972, -10.54], [-3.019, 3.736, -10.09], [-1.375, 2.919, -10.475], [1.682, 2.917, -10.655], [-1.304, 6.606, -10.105], [0.276, 0.103, -10.633], [1.724, 6.554, -10.094], [0.172, 5.876, -11.194], [-4.652, 2.884, -10.397], [3.35, 3.788, -8.564], [-3.076, 3.776, -8.127], [-1.474, 6.46, -8.209], [1.626, 2.772, -8.764], [1.646, 6.458, -8.157], [-1.498, 2.793, -7.492], [0.087, 0.037, -7.481], [-4.727, 2.843, -7.522], [0.09, 5.509, -7.462], [-3.154, 5.621, -7.58], [3.254, 5.521, -7.574], [-1.509, 0.94, -8.134], [0.283, 3.596, -7.669], [-6.328, 3.95, -7.678], [-4.753, 2.758, -5.499], [-3.212, 5.558, -5.583], [-1.596, 2.764, -5.49], [0.006, 5.551, -5.482], [-0.003, -0.008, -5.498], [1.559, 2.737, -5.53], [3.199, 5.486, -5.577], [-6.367, 3.631, -4.837], [3.174, 3.673, -4.888], [-3.183, 3.71, -4.907], [-1.611, 6.441, -4.892], [-1.604, 0.916, -4.898], [-0.032, 3.71, -4.833], [1.627, 6.44, -4.899], [-6.377, 3.682, -2.917], [3.188, 3.682, -2.917], [-3.188, 3.682, -2.917], [-1.594, 6.443, -2.917], [-1.594, 0.92, -2.917], [0.0, 3.682, -2.917], [1.594, 6.443, -2.917], [-4.783, 2.761, -2.277], [-3.188, 5.522, -2.277], [-1.594, 2.761, -2.277], [0.0, 5.522, -2.277], [0.0, 0.0, -2.277], [1.594, 2.761, -2.277], [3.188, 5.522, -2.277], [-4.783, 2.761, -0.32], [-3.188, 5.522, -0.32], [-1.594, 2.761, -0.32], [0.0, 5.522, -0.32], [0.0, 0.0, -0.32], [1.594, 2.761, -0.32], [3.188, 5.522, -0.32], [-6.377, 3.682, 0.32], [3.188, 3.682, 0.32], [-3.188, 3.682, 0.32], [-1.594, 6.443, 0.32], [-1.594, 0.92, 0.32], [0.0, 3.682, 0.32], [1.594, 6.443, 0.32], [-6.377, 3.682, 2.277], [3.188, 3.682, 2.277], [-3.188, 3.682, 2.277], [-1.594, 6.443, 2.277], [-1.594, 0.92, 2.277], [0.0, 3.682, 2.277], [1.594, 6.443, 2.277], [-4.783, 2.761, 2.917], [-3.188, 5.522, 2.917], [-1.594, 2.761, 2.917], [0.0, 5.522, 2.917], [0.0, 0.0, 2.917], [1.594, 2.761, 2.917], [3.188, 5.522, 2.917], [-4.783, 2.763, 4.878], [-3.189, 5.521, 4.878], [-1.597, 2.758, 4.873], [0.001, 5.523, 4.872], [-0.001, 0.004, 4.873], [1.597, 2.761, 4.878], [3.193, 5.522, 4.873], [-6.38, 3.681, 5.509], [3.19, 3.686, 5.509], [-3.185, 3.679, 5.509], [-1.593, 6.447, 5.496], [-1.594, 0.921, 5.514], [-0.003, 3.68, 5.496], [1.598, 6.441, 5.496], [-1.602, 6.454, 7.448], [1.609, 6.446, 7.448], [-0.004, 3.669, 7.448], [3.195, 3.693, 7.474], [-1.594, 0.921, 7.478], [-6.388, 3.681, 7.474], [-3.18, 3.672, 7.474], [-4.788, 2.756, 8.072], [1.594, 2.77, 8.071], [0.001, 5.523, 8.049], [-3.18, 5.52, 8.072], [-1.582, 2.754, 8.12], [6.365, 5.516, 8.12], [3.19, 5.537, 8.12], [0.001, 5.523, 9.962], [-4.824, 2.768, 10.025], [1.622, 2.797, 10.024], [-3.172, 5.482, 10.026], [-1.56, 2.767, 10.098], [-1.607, 8.252, 10.098], [3.17, 5.548, 10.099], [-6.382, 3.696, 10.672], [-3.196, 3.671, 10.678], [3.204, 3.68, 10.676], [0.028, 3.704, 10.772], [1.564, 6.456, 10.775], [-1.589, 6.409, 10.774], [-1.594, 0.921, 10.892], [0.572, 1.752, 12.776], [-3.403, 2.367, 12.776], [4.426, 4.14, 12.789], [-0.004, 5.525, 12.845], [-0.833, 3.077, 16.907], [-4.74, 4.502, 17.047], [2.47, 5.817, 16.974], [-1.516, 7.195, 17.044], [-1.879, 1.299, 20.788], [-5.957, 2.29, 20.788]]}}, {"contact_face": "(110)", "contact_strains_percent": [1.2, -4.2], "area_angstrom2": 70.4, "formula": "Ba20Ga72N72", "electron_barrier_eV": 1.88, "hole_barrier_eV": 1.27, "interface_energy_J_per_m2": 1.16, "rough_electron_barrier_at_the_opposite_face_eV": 0.48, "depth_of_the_deepest_atom_whose_bonding_differs_from_the_bulks_angstrom": 5.2, "k_mesh": [4, 4, 1], "largest_force_eV_per_angstrom": 0.091, "relaxation_settled": true, "thickest_mixed_layer_angstrom": 3.3, "contact_atoms": 20, "contact_atoms_over_3.6_angstrom_from_the_semiconductors": 9, "structure_from_the_learned_potential": {"lattice_angstrom": [[6.377, 5.523, 0.0], [-6.377, 5.523, 0.0], [-0.096, 0.025, 41.244]], "species": ["Ga", "Ba", "Ba", "Ba", "Ba", "N", "N", "N", "N", "N", "N", "Ga", "Ga", "Ga", "Ga", "N", "Ga", "Ga", "N", "Ga", "Ga", "Ga", "Ga", "N", "N", "N", "N", "N", "N", "N", "Ga", "Ga", "N", "Ga", "Ga", "Ga", "Ga", "Ga", "Ga", "Ga", "Ga", "Ga", "Ga", "Ga", "N", "N", "N", "N", "N", "N", "N", "N", "Ga", "Ga", "Ga", "Ga", "Ga", "Ga", "Ga", "Ga", "N", "N", "N", "N", "N", "N", "N", "N", "Ga", "Ga", "Ga", "Ga", "Ga", "Ga", "Ga", "Ga", "N", "N", "N", "N", "N", "N", "N", "N", "Ga", "Ga", "Ga", "Ga", "Ga", "Ga", "Ga", "Ga", "N", "N", "N", "N", "N", "N", "N", "N", "Ga", "Ga", "Ga", "Ga", "Ga", "Ga", "Ga", "Ga", "N", "N", "N", "N", "N", "N", "N", "N", "Ga", "Ga", "Ga", "Ga", "Ga", "Ga", "Ga", "Ga", "N", "N", "N", "N", "N", "N", "N", "N", "Ga", "Ga", "Ga", "Ga", "Ga", "Ga", "Ga", "Ga", "N", "N", "N", "N", "N", "N", "N", "N", "Ba", "Ba", "Ba", "Ba", "Ba", "Ba", "Ba", "Ba", "Ba", "Ba", "Ba", "Ba", "Ba", "Ba", "Ba", "Ba"], "cartesian_positions_angstrom": [[1.101, 9.934, -15.574], [-4.009, 7.06, -14.026], [0.501, 7.468, -13.643], [4.683, 5.135, -13.514], [-1.67, 3.479, -12.201], [-0.073, 9.582, -11.526], [3.182, 4.093, -11.458], [-1.629, 6.762, -11.14], [-4.783, 6.916, -11.432], [1.48, 6.944, -11.129], [4.738, 6.811, -10.988], [3.059, 5.895, -10.741], [-1.638, 8.707, -10.678], [-6.326, 5.898, -10.834], [1.63, 3.229, -10.953], [0.155, 4.13, -10.238], [1.454, 8.791, -10.789], [-0.031, 5.957, -10.608], [-3.431, 4.213, -10.21], [-3.28, 6.002, -10.74], [4.793, 6.957, -8.877], [0.028, 3.997, -8.254], [-3.197, 4.026, -8.247], [-1.585, 8.795, -8.764], [-6.237, 5.967, -8.9], [3.09, 5.95, -8.81], [1.638, 3.092, -7.558], [-0.017, 5.859, -7.614], [-3.162, 5.863, -7.568], [1.559, 8.627, -7.572], [3.343, 4.274, -7.77], [-0.127, 9.83, -7.803], [-1.591, 3.006, -7.726], [1.595, 6.795, -8.031], [-4.772, 6.784, -8.027], [-1.59, 7.15, -7.649], [-3.206, 5.574, -5.509], [-1.594, 8.255, -5.473], [-1.596, 2.767, -5.634], [0.018, 5.569, -5.517], [1.592, 8.347, -5.514], [-0.056, -0.067, -5.581], [1.594, 2.817, -5.506], [3.254, 5.444, -5.559], [-4.823, 6.465, -4.934], [3.183, 3.636, -4.8], [-3.17, 3.711, -4.95], [-1.591, 6.382, -4.832], [0.001, 9.168, -4.809], [4.784, 6.473, -4.918], [-0.021, 3.71, -4.952], [1.636, 6.464, -4.949], [-4.783, 6.443, -2.917], [3.188, 3.682, -2.917], [-3.188, 3.682, -2.917], [-1.594, 6.443, -2.917], [0.0, 9.204, -2.917], [4.783, 6.443, -2.917], [0.0, 3.682, -2.917], [1.594, 6.443, -2.917], [-3.188, 5.522, -2.277], [-1.594, 8.284, -2.277], [-1.594, 2.761, -2.277], [0.0, 5.522, -2.277], [1.594, 8.284, -2.277], [0.0, 0.0, -2.277], [1.594, 2.761, -2.277], [3.188, 5.522, -2.277], [-3.188, 5.522, -0.32], [-1.594, 8.284, -0.32], [-1.594, 2.761, -0.32], [0.0, 5.522, -0.32], [1.594, 8.284, -0.32], [0.0, 0.0, -0.32], [1.594, 2.761, -0.32], [3.188, 5.522, -0.32], [-4.783, 6.443, 0.32], [3.188, 3.682, 0.32], [-3.188, 3.682, 0.32], [-1.594, 6.443, 0.32], [0.0, 9.204, 0.32], [4.783, 6.443, 0.32], [0.0, 3.682, 0.32], [1.594, 6.443, 0.32], [-4.783, 6.443, 2.277], [3.188, 3.682, 2.277], [-3.188, 3.682, 2.277], [-1.594, 6.443, 2.277], [0.0, 9.204, 2.277], [4.783, 6.443, 2.277], [0.0, 3.682, 2.277], [1.594, 6.443, 2.277], [-3.188, 5.522, 2.917], [-1.594, 8.284, 2.917], [-1.594, 2.761, 2.917], [0.0, 5.522, 2.917], [1.594, 8.284, 2.917], [0.0, 0.0, 2.917], [1.594, 2.761, 2.917], [3.188, 5.522, 2.917], [-3.188, 5.524, 4.867], [-1.592, 8.285, 4.872], [-1.595, 2.766, 4.87], [-0.002, 5.524, 4.872], [1.595, 8.291, 4.87], [0.002, 0.002, 4.874], [1.594, 2.762, 4.871], [3.19, 5.523, 4.869], [-4.777, 6.442, 5.509], [3.188, 3.681, 5.502], [-3.189, 3.687, 5.515], [-1.599, 6.442, 5.509], [0.001, 9.205, 5.513], [4.782, 6.449, 5.502], [-0.001, 3.682, 5.509], [1.594, 6.449, 5.496], [1.601, 6.456, 7.442], [3.189, 3.671, 7.456], [4.778, 6.458, 7.454], [-4.77, 6.44, 7.464], [-1.609, 6.443, 7.463], [-0.006, 3.682, 7.464], [-3.188, 3.693, 7.472], [0.004, 9.204, 7.472], [3.186, 5.518, 8.056], [0.001, 5.538, 8.062], [0.001, 0.014, 8.067], [1.587, 2.756, 8.085], [-1.592, 8.278, 8.091], [1.606, 8.286, 8.108], [-1.605, 2.772, 8.11], [-3.188, 5.519, 8.151], [0.035, 5.577, 9.988], [3.184, 5.472, 9.994], [-0.029, 0.052, 10.001], [1.55, 2.765, 10.035], [-1.558, 8.284, 10.05], [1.6, 8.269, 10.064], [-1.594, 2.778, 10.072], [-3.179, 5.51, 10.127], [0.006, 9.232, 10.65], [3.184, 3.667, 10.674], [4.765, 6.439, 10.686], [-0.002, 3.719, 10.674], [1.613, 6.429, 10.736], [-1.582, 6.451, 10.809], [-4.789, 6.451, 10.805], [-3.195, 3.67, 10.892], [3.309, 6.955, 12.672], [-3.261, 7.831, 12.718], [0.98, 10.142, 12.715], [-0.696, 4.836, 12.794], [2.047, 5.386, 16.736], [0.257, 1.473, 16.658], [-1.067, 8.22, 16.729], [-2.93, 4.192, 16.752], [-0.458, 4.849, 20.246], [4.289, 6.223, 20.214], [2.781, 2.116, 20.201], [1.202, 9.023, 20.293], [-2.733, 4.057, 24.107], [1.887, 5.471, 23.869], [0.315, 1.183, 23.614], [-1.134, 8.411, 23.776]]}, "structure_relaxed_in_r2scan": {"lattice_angstrom": [[6.377, 5.523, 0.0], [-6.377, 5.523, 0.0], [-0.461, -0.428, 41.332]], "species": ["Ga", "Ba", "Ba", "Ba", "Ba", "N", "N", "N", "N", "N", "N", "Ga", "Ga", "Ga", "Ga", "N", "Ga", "Ga", "N", "Ga", "Ga", "Ga", "Ga", "N", "N", "N", "N", "N", "N", "N", "Ga", "Ga", "N", "Ga", "Ga", "Ga", "Ga", "Ga", "Ga", "Ga", "Ga", "Ga", "Ga", "Ga", "N", "N", "N", "N", "N", "N", "N", "N", "Ga", "Ga", "Ga", "Ga", "Ga", "Ga", "Ga", "Ga", "N", "N", "N", "N", "N", "N", "N", "N", "Ga", "Ga", "Ga", "Ga", "Ga", "Ga", "Ga", "Ga", "N", "N", "N", "N", "N", "N", "N", "N", "Ga", "Ga", "Ga", "Ga", "Ga", "Ga", "Ga", "Ga", "N", "N", "N", "N", "N", "N", "N", "N", "Ga", "Ga", "Ga", "Ga", "Ga", "Ga", "Ga", "Ga", "N", "N", "N", "N", "N", "N", "N", "N", "Ga", "Ga", "Ga", "Ga", "Ga", "Ga", "Ga", "Ga", "N", "N", "N", "N", "N", "N", "N", "N", "Ga", "Ga", "Ga", "Ga", "Ga", "Ga", "Ga", "Ga", "N", "N", "N", "N", "N", "N", "N", "N", "Ba", "Ba", "Ba", "Ba", "Ba", "Ba", "Ba", "Ba", "Ba", "Ba", "Ba", "Ba", "Ba", "Ba", "Ba", "Ba"], "cartesian_positions_angstrom": [[1.485, 9.851, -15.509], [-3.904, 7.233, -13.855], [0.499, 7.219, -13.76], [4.851, 5.164, -13.631], [-1.664, 3.488, -12.224], [-0.071, 9.643, -11.526], [3.198, 4.123, -11.54], [-1.617, 6.801, -11.16], [-4.743, 6.968, -11.282], [1.496, 6.973, -11.223], [4.76, 6.854, -10.96], [3.08, 5.926, -10.811], [-1.628, 8.758, -10.716], [-6.314, 5.932, -10.809], [1.652, 3.299, -10.92], [0.162, 4.188, -10.222], [1.47, 8.825, -10.889], [-0.009, 6.01, -10.62], [-3.416, 4.209, -10.216], [-3.24, 6.021, -10.658], [4.765, 6.962, -8.889], [0.0, 4.001, -8.255], [-3.217, 4.009, -8.255], [-1.613, 8.822, -8.783], [-6.269, 5.964, -8.88], [3.053, 5.956, -8.877], [1.61, 3.086, -7.568], [-0.038, 5.85, -7.587], [-3.173, 5.852, -7.578], [1.552, 8.61, -7.573], [3.302, 4.314, -7.798], [-0.142, 9.835, -7.802], [-1.61, 3.002, -7.716], [1.577, 6.775, -8.025], [-4.796, 6.769, -8.005], [-1.606, 7.176, -7.645], [-3.203, 5.573, -5.518], [-1.598, 8.244, -5.481], [-1.602, 2.769, -5.629], [0.006, 5.572, -5.521], [1.585, 8.342, -5.523], [-0.064, -0.08, -5.577], [1.593, 2.819, -5.517], [3.244, 5.439, -5.577], [-4.825, 6.459, -4.938], [3.184, 3.63, -4.8], [-3.18, 3.711, -4.948], [-1.597, 6.378, -4.82], [-0.003, 9.155, -4.8], [4.777, 6.472, -4.912], [-0.02, 3.71, -4.948], [1.628, 6.461, -4.942], [-4.783, 6.443, -2.917], [3.188, 3.682, -2.917], [-3.188, 3.682, -2.917], [-1.594, 6.443, -2.917], [0.0, 9.204, -2.917], [4.783, 6.443, -2.917], [0.0, 3.682, -2.917], [1.594, 6.443, -2.917], [-3.188, 5.522, -2.277], [-1.594, 8.284, -2.277], [-1.594, 2.761, -2.277], [0.0, 5.522, -2.277], [1.594, 8.284, -2.277], [0.0, 0.0, -2.277], [1.594, 2.761, -2.277], [3.188, 5.522, -2.277], [-3.188, 5.522, -0.32], [-1.594, 8.284, -0.32], [-1.594, 2.761, -0.32], [0.0, 5.522, -0.32], [1.594, 8.284, -0.32], [0.0, 0.0, -0.32], [1.594, 2.761, -0.32], [3.188, 5.522, -0.32], [-4.783, 6.443, 0.32], [3.188, 3.682, 0.32], [-3.188, 3.682, 0.32], [-1.594, 6.443, 0.32], [0.0, 9.204, 0.32], [4.783, 6.443, 0.32], [0.0, 3.682, 0.32], [1.594, 6.443, 0.32], [-4.783, 6.443, 2.277], [3.188, 3.682, 2.277], [-3.188, 3.682, 2.277], [-1.594, 6.443, 2.277], [0.0, 9.204, 2.277], [4.783, 6.443, 2.277], [0.0, 3.682, 2.277], [1.594, 6.443, 2.277], [-3.188, 5.522, 2.917], [-1.594, 8.284, 2.917], [-1.594, 2.761, 2.917], [0.0, 5.522, 2.917], [1.594, 8.284, 2.917], [0.0, 0.0, 2.917], [1.594, 2.761, 2.917], [3.188, 5.522, 2.917], [-3.188, 5.521, 4.87], [-1.592, 8.283, 4.876], [-1.595, 2.764, 4.873], [-0.001, 5.522, 4.875], [1.596, 8.288, 4.872], [0.002, -0.0, 4.877], [1.594, 2.759, 4.875], [3.191, 5.522, 4.874], [-4.777, 6.44, 5.501], [3.189, 3.679, 5.493], [-3.188, 3.685, 5.505], [-1.599, 6.44, 5.499], [0.002, 9.204, 5.504], [4.784, 6.447, 5.495], [-0.0, 3.681, 5.501], [1.595, 6.447, 5.488], [1.601, 6.455, 7.439], [3.19, 3.669, 7.452], [4.781, 6.456, 7.452], [-4.769, 6.437, 7.461], [-1.606, 6.439, 7.457], [-0.006, 3.678, 7.462], [-3.186, 3.688, 7.468], [0.008, 9.203, 7.468], [3.188, 5.518, 8.04], [0.003, 5.534, 8.049], [0.003, 0.011, 8.061], [1.591, 2.753, 8.072], [-1.589, 8.275, 8.072], [1.608, 8.285, 8.097], [-1.603, 2.769, 8.1], [-3.186, 5.516, 8.134], [0.037, 5.57, 9.981], [3.184, 5.473, 9.981], [-0.029, 0.046, 10.004], [1.552, 2.761, 10.029], [-1.55, 8.282, 10.031], [1.599, 8.261, 10.068], [-1.593, 2.765, 10.077], [-3.177, 5.502, 10.12], [0.008, 9.228, 10.649], [3.191, 3.666, 10.646], [4.764, 6.429, 10.682], [-0.001, 3.713, 10.657], [1.613, 6.42, 10.719], [-1.579, 6.448, 10.781], [-4.784, 6.449, 10.788], [-3.193, 3.663, 10.885], [3.283, 6.906, 12.679], [-3.204, 7.823, 12.666], [1.011, 10.152, 12.707], [-0.721, 4.811, 12.773], [1.946, 5.54, 16.839], [0.296, 1.488, 16.789], [-1.206, 8.312, 16.795], [-2.888, 4.226, 16.974], [-0.47, 4.891, 20.447], [4.326, 6.285, 20.27], [2.725, 2.16, 20.269], [1.143, 9.039, 20.44], [-2.481, 4.009, 24.335], [1.969, 5.854, 23.892], [0.464, 1.137, 23.858], [-1.391, 8.318, 23.812]]}}], "notes_on_the_results": {"notes": ["in 1 of its 2 cells the two crystals have mixed, so the interface isn't abrupt: the barrier there is that of the mixed layer found, and not of the contact's own crystal and face, and the interface energy includes the heat of that reaction, as far as this thin cell and short search let it go", "the search could add or remove atoms at the chemical potentials given, as if from a reservoir, and the interface energy includes what that gained; had the two crystals been their only source, with pure elements left over, the same cells would give 1.06 J/m², or less if those elements reacted in turn"]}, "run_times": ["structure search with the learned potential PET-MAD, 2 runs (138 to 164 atoms): 613 to 734 s each on 16 vCPUs (AMD EPYC).", "r²SCAN relaxation in our DFT code, 2 runs (138 to 164 atoms): 334 to 413 s each on 16 vCPUs (AMD EPYC).", "r²SCAN single point in our DFT code (138 atoms): 416 s on 16 vCPUs (AMD EPYC).", "r²SCAN single point in our DFT code (164 atoms): 258 s on 16 vCPUs (AMD EPYC)."]}